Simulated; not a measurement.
{"material": "amorphous SiO₂/largely crystalline HfO₂ with an oxide layer of In, at 3.6×10¹⁴ cations/cm²", "family": "thinner and thicker dipole layers between amorphous silica and largely crystalline hafnia", "design": {"dopant": "In", "codopant": null, "share": 50, "cations": 4}, "added_cations_1e14_per_cm2": {"In": 3.63}, "method": "Learned potentials made this structure. NEP89 quenched the two films, and PET-MAD relaxed them, and then, with every mass set to 25 u, melted the middle of the stack at 5000 K, held it at 3200 K for 4.5 ps, cooled it to 1400 K in 9 ps and then to 100 K, and relaxed it. r²SCAN at 500 eV (PAW, Γ point, dipole correction) then relaxed it for up to 12 steps, towards 0.12 eV/Å. Atoms tagged 0 stayed where the potentials put them, and those tagged 2 moved as one body. The undoped stacks' and crystalline oxides' values were calculated beforehand in the DFT code, with the same PAW files. A threshold shift is the vacuum step of a blank, which is the same stack with a layer of HfO₂, less this stack's. The blank's layer has as many cations as this one. What HSE06 adds to the blank is taken from a blank with eight. No cell was tested for whether bonds still join the silica to the hafnia.", "check_against_measurements": "At this dose the method failed its check. With La, Al and Y, mean shifts from the blank were 0.165 V off, where predicting no shift gives 0.166, though the three came out in the measured order. From the stack with no layer, which wasn't the check's zero, they were 0.05 V off. The measured values were interpolated or scaled from other doses, and the other elements and quantities are unchecked at this one. No measured shift was compared for In.", "limits": "There is no silicon channel, gate metal or fixed charge, and the layer was put at the interface by hand. The potentials have no explicit long-range electrostatics. PET-MAD's energies favour large dipoles more than r²SCAN's do, so it probably exaggerates differences between layers. The slab's free faces can set its gap. The melt's height is fixed by an assumed volume for each oxide, which the added thickness mostly repeats.", "note": "This is one small glass. Its step scatters from glass to glass by 0.6 to 1.2 V, depending on the layer, so only the mean of many is a prediction. A state's shares are as the DFT code divides it among the atoms, and another division would give other shares.", "zero_of_the_shifts": "The blank only adds HfO₂ to HfO₂, which should shift nothing, yet its vacuum step lies 0.21 ± 0.05 V from that of the stack with no layer, for an unknown cause. So the zero of these shifts is unsure by about that much, and those from the blank were mostly more negative than the measured ones. This layer's mean shift is negative from the blank and positive from the stack with no layer, so the calculation doesn't show which way it moves a threshold.", "threshold_shift_of_all_cells_V": {"mean": -0.152, "standard_error": 0.062, "cells": 127, "mean_from_the_stack_with_no_layer": 0.06}, "r2SCAN": {"vacuum_step_hafnia_less_silica_eV": -1.075, "slab_gap_eV": 3.041, "highest_filled_state_shares": {"O": 0.95, "Si": 0.01, "Hf": 0.03, "In": 0.01}, "lowest_empty_state_shares": {"O": 0.5, "Si": 0.07, "Hf": 0.0, "In": 0.43}, "threshold_shift_V": -0.175, "largest_force_left_eV_per_angstrom": 0.079, "dopants": {"In": {"effective_coordination_number": 4.05, "oxygen_bond_angstrom": 2.092, "share_of_its_oxygens_on_Si": 0.8, "share_of_its_oxygens_on_Hf": 0.4}}, "Si_O_Si_bridges": 40, "oxygens_on_one_Si": 16, "O_O_bonds": 0}, "structure_from_the_learned_potentials": {"cell_angstrom": [10.5, 10.5, 28.0], "elements": "O O Si O O O O O O Si Si Si Si O O Si O Si O O O Si Si O O Si O O Si O O O O Si O Si Si O O Si O O O O O O O O Si O O O Si O O O O Si Si Si Si O Si Si O O O O O Si O O Hf O O Hf O Hf Hf O O O Hf Hf O O Hf O Hf O Hf O O O Hf O Hf O O O O O Hf O O O O O O O O O O O O O O O O Hf O O Hf Hf O O O Hf O O Hf Hf O O O Hf O O Hf Hf O Hf Hf Hf O In O In O O O In In O", "tags": "1100100101001000111011101110101010011110011010010110010101100001001110102121212121212111222222121111122122221112111121111112112222112222122121221111111111", "positions_angstrom": [[1.288, 8.062, 16.913], [4.331, 8.368, 9.964], [0.344, 5.976, 6.277], [9.718, 9.804, 5.466], [3.078, 4.36, 12.03], [4.152, 6.838, 7.964], [7.251, 0.693, 5.35], [9.234, 7.042, 11.007], [0.529, 8.757, 7.585], [6.55, 8.933, 11.056], [0.458, 9.596, 8.957], [3.5, 6.407, 6.537], [4.442, 3.493, 12.367], [6.832, 5.11, 6.827], [0.654, 3.058, 8.009], [5.507, 4.121, 6.696], [6.733, 10.068, 9.865], [9.344, 8.638, 11.3], [7.817, 5.775, 9.092], [6.113, 8.684, 7.97], [3.055, 1.94, 8.822], [4.128, 3.122, 9.325], [7.878, 6.243, 10.614], [4.323, 5.068, 6.08], [10.393, 9.019, 12.456], [4.796, 7.898, 15.136], [1.373, 5.787, 10.669], [5.189, 3.599, 8.204], [1.417, 2.064, 8.997], [5.562, 2.706, 5.824], [4.725, 2.807, 10.85], [8.28, 10.356, 7.554], [9.635, 1.834, 15.159], [6.818, 10.139, 8.237], [4.544, 0.043, 5.434], [2.114, 4.36, 10.706], [7.536, 4.062, 12.752], [5.453, 9.374, 12.143], [9.627, 9.365, 9.859], [5.759, 1.071, 5.987], [3.595, 9.379, 7.584], [4.144, 2.965, 13.868], [7.901, 4.818, 11.38], [9.48, 6.137, 7.207], [5.886, 4.296, 12.801], [8.721, 3.647, 7.558], [3.735, 7.748, 5.575], [1.642, 9.158, 9.994], [0.486, 8.895, 5.95], [1.304, 2.897, 10.462], [9.156, 7.014, 15.192], [1.92, 6.02, 6.755], [4.563, 8.34, 8.388], [4.71, 2.939, 16.777], [1.916, 9.595, 5.506], [3.17, 4.431, 9.462], [0.292, 7.362, 5.381], [4.016, 9.455, 12.829], [8.219, 1.62, 14.355], [8.717, 0.44, 6.082], [3.476, 9.358, 5.956], [0.119, 4.393, 5.799], [10.071, 3.192, 6.793], [8.344, 5.562, 15.337], [9.642, 1.796, 6.08], [0.574, 0.648, 8.581], [2.927, 8.308, 12.373], [4.734, 0.385, 17.013], [8.021, 2.535, 12.954], [8.234, 5.179, 7.695], [6.623, 7.291, 10.782], [5.866, 0.78, 7.584], [6.557, 5.89, 21.123], [9.101, 4.971, 16.679], [4.808, 7.003, 20.832], [6.325, 6.867, 17.361], [6.556, 4.517, 22.595], [4.812, 4.163, 18.569], [1.31, 3.226, 22.223], [4.558, 8.111, 16.799], [3.059, 4.517, 22.594], [6.553, 0.344, 18.966], [8.308, 8.476, 22.219], [3.072, 1.639, 17.332], [1.311, 9.732, 20.636], [3.027, 8.355, 18.774], [8.422, 4.024, 18.522], [3.103, 3.053, 18.811], [3.057, 5.89, 21.121], [3.058, 9.767, 22.595], [10.058, 0.643, 21.119], [10.058, 4.52, 22.596], [3.058, 2.076, 22.65], [6.558, 7.326, 22.648], [1.245, 9.501, 18.472], [1.31, 4.481, 20.639], [10.162, 6.825, 17.3], [10.051, 5.603, 18.971], [6.323, 8.341, 18.754], [1.452, 2.858, 16.895], [8.206, 7.565, 17.382], [8.306, 4.481, 20.64], [8.308, 3.226, 22.223], [10.083, 8.324, 18.736], [10.058, 2.078, 22.647], [3.057, 7.326, 22.646], [4.808, 1.755, 20.833], [10.058, 7.329, 22.647], [8.38, 2.328, 17.442], [7.934, 9.119, 11.871], [6.797, 5.384, 15.859], [8.306, 9.731, 20.635], [6.92, 2.054, 15.256], [10.015, 0.327, 18.8], [6.41, 7.86, 15.216], [10.22, 3.068, 18.754], [8.308, 7.006, 20.831], [1.369, 5.573, 17.019], [6.636, 5.577, 18.893], [6.512, 1.577, 17.153], [3.045, 0.408, 18.991], [6.486, 3.084, 18.642], [10.274, 1.684, 17.069], [6.558, 0.64, 21.122], [1.436, 0.34, 16.952], [2.998, 5.637, 19.035], [10.057, 9.769, 22.589], [1.309, 8.476, 22.219], [4.808, 9.728, 20.638], [1.31, 1.758, 20.832], [8.237, 9.341, 18.552], [1.357, 4.208, 18.515], [4.809, 4.479, 20.637], [6.559, 2.076, 22.649], [6.559, 9.767, 22.594], [4.809, 8.474, 22.221], [4.1, 6.486, 14.807], [8.308, 1.757, 20.831], [3.058, 0.641, 21.123], [2.917, 6.856, 17.399], [1.308, 7.006, 20.83], [4.73, 9.572, 18.54], [10.057, 5.892, 21.123], [4.809, 3.225, 22.221], [7.957, 10.234, 16.785], [8.15, 8.957, 15.05], [8.154, 0.075, 13.921], [2.669, 7.333, 10.558], [4.61, 5.56, 17.132], [8.348, 4.869, 13.903], [3.217, 0.358, 12.554], [4.931, 4.438, 15.132], [1.533, 9.965, 12.009], [4.227, 9.21, 14.419]]}, "structure_after_r2SCAN": {"cell_angstrom": [10.5, 10.5, 28.0], "elements": "O O Si O O O O O O Si Si Si Si O O Si O Si O O O Si Si O O Si O O Si O O O O Si O Si Si O O Si O O O O O O O O Si O O O Si O O O O Si Si Si Si O Si Si O O O O O Si O O Hf O O Hf O Hf Hf O O O Hf Hf O O Hf O Hf O Hf O O O Hf O Hf O O O O O Hf O O O O O O O O O O O O O O O O Hf O O Hf Hf O O O Hf O O Hf Hf O O O Hf O O Hf Hf O Hf Hf Hf O In O In O O O In In O", "tags": "1100100101001000111011101110101010011110011010010110010101100001001110102121212121212111222222121111122122221112111121111112112222112222122121221111111111", "positions_angstrom": [[0.61, 8.338, 17.033], [4.326, 8.378, 9.96], [0.344, 5.976, 6.277], [9.718, 9.804, 5.466], [2.944, 4.697, 11.819], [4.152, 6.838, 7.964], [7.251, 0.693, 5.35], [9.218, 7.074, 11.055], [0.529, 8.757, 7.585], [6.56, 8.99, 11.069], [0.458, 9.596, 8.957], [3.5, 6.407, 6.537], [4.223, 3.771, 12.29], [6.832, 5.11, 6.827], [0.654, 3.058, 8.009], [5.507, 4.121, 6.696], [6.716, 10.11, 9.865], [9.339, 8.671, 11.318], [7.857, 5.738, 9.125], [6.113, 8.684, 7.97], [3.04, 1.926, 8.818], [4.062, 3.164, 9.285], [7.868, 6.284, 10.627], [4.323, 5.068, 6.08], [10.401, 9.079, 12.45], [4.245, 8.126, 15.184], [1.241, 5.894, 10.348], [5.189, 3.599, 8.204], [1.408, 2.06, 8.989], [5.562, 2.706, 5.824], [4.559, 2.962, 10.854], [8.28, 10.356, 7.554], [8.991, 1.996, 15.316], [6.818, 10.139, 8.237], [4.544, 0.043, 5.434], [1.988, 4.478, 10.497], [7.213, 4.261, 12.819], [5.462, 9.361, 12.185], [9.627, 9.361, 9.855], [5.759, 1.071, 5.987], [3.595, 9.379, 7.584], [3.792, 3.278, 13.766], [7.813, 4.918, 11.484], [9.48, 6.137, 7.207], [5.606, 4.596, 12.697], [8.721, 3.647, 7.558], [3.735, 7.748, 5.575], [1.652, 9.174, 9.965], [0.486, 8.895, 5.95], [1.269, 2.958, 10.417], [8.533, 7.231, 15.37], [1.92, 6.02, 6.755], [4.563, 8.34, 8.388], [4.014, 3.233, 16.815], [1.916, 9.595, 5.506], [3.066, 4.447, 9.272], [0.292, 7.362, 5.381], [3.974, 9.559, 12.72], [7.621, 1.778, 14.455], [8.717, 0.44, 6.082], [3.476, 9.358, 5.956], [0.119, 4.393, 5.799], [10.071, 3.192, 6.793], [7.74, 5.758, 15.477], [9.642, 1.796, 6.08], [0.574, 0.648, 8.581], [2.897, 8.38, 12.315], [4.044, 0.667, 17.121], [7.559, 2.711, 13.074], [8.234, 5.179, 7.695], [6.64, 7.366, 10.741], [5.866, 0.78, 7.584], [5.866, 6.14, 21.231], [8.465, 5.192, 16.838], [4.117, 7.254, 20.94], [5.657, 7.122, 17.463], [5.864, 4.767, 22.703], [4.125, 4.438, 18.663], [0.618, 3.477, 22.331], [3.846, 8.387, 16.803], [2.368, 4.768, 22.702], [5.872, 0.588, 19.053], [7.617, 8.727, 22.327], [2.376, 1.917, 17.439], [0.619, 9.982, 20.744], [2.368, 8.62, 18.873], [7.721, 4.268, 18.648], [2.428, 3.318, 18.911], [2.365, 6.14, 21.228], [2.366, 10.017, 22.703], [9.367, 0.894, 21.227], [9.366, 4.77, 22.704], [2.367, 2.327, 22.758], [5.867, 7.576, 22.756], [0.572, 9.761, 18.587], [0.618, 4.731, 20.747], [9.498, 7.083, 17.429], [9.381, 5.856, 19.093], [5.603, 8.583, 18.833], [0.753, 3.128, 17.017], [7.541, 7.78, 17.567], [7.615, 4.732, 20.748], [7.617, 3.476, 22.33], [9.417, 8.582, 18.862], [9.367, 2.328, 22.755], [2.366, 7.576, 22.753], [4.117, 2.005, 20.94], [9.367, 7.579, 22.755], [7.688, 2.588, 17.554], [7.942, 9.194, 11.886], [6.183, 5.561, 15.954], [7.615, 9.981, 20.743], [6.299, 2.206, 15.324], [9.323, 0.577, 18.919], [5.851, 8.047, 15.43], [9.527, 3.323, 18.887], [7.616, 7.256, 20.939], [0.704, 5.843, 17.136], [5.946, 5.811, 18.995], [5.84, 1.826, 17.227], [2.358, 0.671, 19.097], [5.767, 3.322, 18.723], [9.586, 1.935, 17.226], [5.866, 0.891, 21.23], [0.759, 0.606, 17.079], [2.322, 5.898, 19.136], [9.366, 10.02, 22.696], [0.618, 8.727, 22.327], [4.116, 9.978, 20.746], [0.618, 2.008, 20.94], [7.555, 9.574, 18.676], [0.66, 4.47, 18.627], [4.118, 4.729, 20.745], [5.867, 2.326, 22.756], [5.867, 10.018, 22.702], [4.117, 8.724, 22.329], [3.599, 6.716, 14.777], [7.616, 2.007, 20.939], [2.366, 0.891, 21.231], [2.242, 7.132, 17.513], [0.616, 7.256, 20.938], [4.047, 9.852, 18.64], [9.366, 6.142, 21.231], [4.118, 3.476, 22.329], [7.297, 10.455, 16.9], [7.559, 9.176, 15.19], [7.55, 0.236, 13.979], [2.657, 7.341, 10.54], [3.938, 5.854, 17.222], [7.884, 5.062, 14.058], [3.238, 0.448, 12.277], [4.333, 4.699, 15.189], [1.508, 10.035, 11.921], [3.954, 9.462, 14.348]]}, "run_times": ["melt and quench of 2 cells with the learned potential PET-MAD, 64 runs (154 atoms): 1,990 to 5,156 s each on 4 vCPUs (AMD EPYC, Intel Xeon).", "r²SCAN relaxation, 127 runs (154 atoms): 94 to 569 s each on 16 vCPUs (AMD EPYC, Intel Xeon).", "HSE06 single point, 4 runs (154 atoms): 332 to 412 s each on 16 vCPUs (AMD EPYC)."]}